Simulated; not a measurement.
{"formula": "DyVO4", "space_group": "I4_1/amd", "property": "the elastic constants, and the bulk, shear and Young's moduli", "method": {"name": "small strains, starting from the crystal as relaxed in vdW-DF3-opt2", "program": "VASP 6.6.1", "run_in": "vdW-DF3-opt2", "as_run": ["VASP strained the relaxed crystal, in vdW-DF3-opt2."], "in_general": "The cell is strained slightly along each independent direction, its atoms are relaxed, and the elastic constants are read from the stresses, in the ground state's own method and magnetic order. The moduli are Hill's means for a dense polycrystal at 0 K. They say how a perfect crystal gives at first, and nothing of when it yields or breaks. Our DFT code, VASP or ABINIT gives the forces and stresses, and our own scripts fit the constants to them. Outside our DFT code they also relax the atoms, and they correct VASP's stress for its cutoff.", "caveats": ["Our PAW files hold the 4f electrons of Dy in the core, as those of a trivalent ion, so its 4f moments and levels are left out unless a method treats that shell by name."]}, "notes": ["VASP strained the relaxed crystal, in vdW-DF3-opt2."], "caution": "Some of these results are doubtful; see the notes after them.", "values": {"bulk_modulus_in_GPa": 141, "shear_modulus_in_GPa": 52, "Young's_modulus_in_GPa": 139}, "structure": {"origin_choice": 2, "cell": {"a": 7.13, "c": 6.275}, "sites": [["Dy", "4a", 0, 0.75, 0.125], ["V", "4b", 0, 0.25, 0.375], ["O", "16h", 0, 0.0653, 0.2003]], "relaxed_in": "vdW-DF3-opt2", "starting_structure": "a measured one from the Crystallography Open Database"}, "notes_on_the_results": {"notes": ["Elastic constants in GPa (atoms relaxed under strains of about 1%, x along a and y in the plane of a and b): C₁₁ = 259, C₁₂ = 50.5, C₁₃ = 86.3, C₃₃ = 316, C₄₄ = 46.6, C₆₆ = 17.1.", "A polycrystal, by Hill's mean: bulk modulus 141 GPa, shear modulus 52.0 GPa, Young's modulus 139 GPa, Poisson's ratio 0.34. The crystal is so anisotropic that the mean is only a rough guide, since Reuss's and Voigt's bounds put the shear modulus between 41.2 and 62.7 GPa."]}, "run_times": {"this_calculation": ["The learned potential PET-OMat, finite-difference Hessian to precondition DFT's relaxation, 4 runs (12 atoms): 9 s each on 4 vCPUs (AMD EPYC), summing to 36 s.", "VASP, vdW-DF3-opt2 relaxation in a fixed cell for the elastic constants, 4 runs (12 atoms, 5×5×5 k-mesh): from 2.6 min (3 steps) to 4.5 min (4 steps) on 16 vCPUs, summing to 15 min.", "Together these used 4.0 vCPU-hours."]}}